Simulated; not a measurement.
{"formula": "Sc6Ga2CO", "space_group": "Fm-3m", "property": "optical response and colour of a metal", "method": {"name": "r²SCAN", "program": "dft", "known_error": "In our tests on 21 metals, its reflectance near 633 nm missed the measured one by 4 percentage points in the median, but by 19 to 28 in copper, TiN and AuAl₂, and in an earlier test by 38 in VN."}, "notes": ["The spectrum is that of independent particles, without local fields or spin–orbit coupling. The free electrons' damping isn't calculated, but taken as 0.1 eV. The transitions between bands are smeared by 0.1 eV, and their lifetimes, which would smooth peaks and dips, are left out.", "A reflectance is a flat surface's at normal incidence, and the colour is that of its mirror reflection in daylight. They and ε are means over polarisations. The film is free-standing and has that mean ε, and the sunlight is AM1.5G. The sphere is far smaller than the wavelength, and a value for a range is a mean over photon energy. The dip is the lowest clear local minimum from 390 to 750 nm, and its place is only rough.", "The lowest plasmon is taken as the first energy at which ε₁ rises through zero with an ε₂ under 2, or under 5 if that zero is sharp. The strongest peak of energy loss can lie far higher."], "caution": "The crystal's structure or ground state is in some doubt; see the notes after the results.", "structure": {"cell": {"a": 8.798}, "sites": [["Sc", "24e", 0.2489, 0, 0], ["Ga", "8c", 0.25, 0.25, 0.25], ["C", "4a", 0, 0, 0], ["O", "4b", 0.5, 0.5, 0.5]], "relaxed_in": "r²SCAN", "starting_structure": "a guess, made by putting other elements into another crystal's structure, and relaxing or resizing it with learned potentials"}, "values": {"unscreened_plasma_energy_of_free_electrons_eV": 3.03, "lowest_plasmon_eV": 0.64, "interband_onset_eV": 0.86, "width_of_clear_window_above_plasmon_eV": 0.22, "reflectance_percent": {"450 nm": 49, "550 nm": 46, "633 nm": 53, "650 nm": 52}, "permittivity_at_633_nm": {"ε1": 8.9, "ε2": 25}, "dip_in_reflectance": {"wavelength_nm": 560, "reflectance_percent": 46}, "interband_ε2": {"0.5 eV": 0.11, "0.75 eV": 0.6, "1 eV": 4.4, "1.25 eV": 17, "1.5 eV": 21, "2 eV": 24, "3 eV": 15, "5 eV": 8.4}, "colour_CIELAB": {"L*": 76, "a*": 2, "b*": -1, "C*": 2}, "sunlight_absorbed_by_an_opaque_piece_percent": 52, "daylight_through_a_10_nm_film_percent": 22, "absorption_of_a_small_sphere_in_water_um2_per_um3": {"400 to 700 nm": 13, "700 to 1350 nm": 3.1}, "mean_interband_ε2_from_800_to_2500_nm": 8.6}, "ground_state": {"method": "r²SCAN", "program": "dft", "energy_above_hull_meV_per_atom": 0, "magnetic_order": "none"}, "notes_on_the_results": {"notes": ["With the transitions between bands, the lowest plasmon lies at 0.64 eV, where the mean ε₁ rises through zero and ε₂, with the free electrons' part, is 3.9. With such a loss a zero counts only if its width is under a fifth of its energy, and this one's width is 0.10 eV, which depends on the assumed damping.", "Up to 8 eV, the mean ε₂ of the transitions between bands has local peaks of 24 at 1.9 eV, 23 at 2.4 eV, 11 at 4.0 eV and 4.3 at 7.6 eV. It first reaches 1 at 0.86 eV. It stays under 1 from the plasmon up to 0.86 eV, which is a clear window of 0.22 eV.", "Between 0.5 and 5 eV, a small sphere of it in water absorbs with its most prominent peak at 0.60 eV, where its cross-section for each volume is 14 μm² per μm³ and ε is −3.0 + 4.4i. By 5 eV that cross-section has risen further, to 59. The sphere's plasmon needs ε₁ near −3.5 and a small ε₂.", "The remaining notes are on the crystal's structure and ground state.", "Learned potentials relaxed some other structures of this formula and put them higher, and DFT didn't calculate them, so one may still be lower."]}, "run_times": {"this_property": ["r²SCAN single point with independent-particle optics (10 atoms, 7×7×7 k-mesh, 133 bands, k·p interpolation between the k-points): 46 s on 4 vCPUs (AMD EPYC)."]}}